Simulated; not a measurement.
{"formula": "MgRhZn2", "space_group": "P4/mmm", "property": "orbital make-up of the electronic states", "method": {"name": "r²SCAN, with Löwdin's projections of the states", "program": "our DFT code", "known_error": "In our tests on 61 crystals, our DFT code and VASP agreed within 0.05 eV on a centre and 1 point on a share nine times in ten, but another choice of orbitals often changes a share by 10 to 60% of itself, and typically moves a centre by 0.1 eV, or by 0.3 for an early metal's d and 0.7 for a metal's p."}, "notes": ["Our DFT code projects the states on free atoms' orbitals, made orthogonal by Löwdin's method, and our own script averages over energy, so counts and shares are approximate.", "A shell's centre is the mean energy of the middle 80% of its filled states, over all its element's atoms, and its marks are the means around their 10% and 90% points. Its count includes its share of the bonds, so a formally empty shell has one too.", "In our tests against measurement (in arXiv:1505.05245 and arXiv:2007.11150), r²SCAN put the d states of Zn and Cd 1.6 to 3.2 eV too high.", "Energies are from the Fermi level, and states are counted down to −12 eV, or −17 for Zn 3d. A shell may have gaps between its marks, so its centre is a mean and needn't be a level. Weight in a distant band can pull a mark far out, and the centre too.", "Densities of states are of both spins, and are converged to about 5%, except beside narrow peaks and in dips. Those at the Fermi level are averaged over about 0.1 eV, so beside a steep edge they take in its tail."], "caution": "Some of these results are doubtful; see the notes after them.", "values": {"filled_shells": {"Rh 4d": {"electrons_per_atom": 8.9, "centre_eV": -2.45, "lower_mark_eV": -4.2, "upper_mark_eV": -1.0}, "Zn 3d": {"electrons_per_atom": 10.0, "centre_eV": -7.71, "lower_mark_eV": -8.1, "upper_mark_eV": -7.3}}, "states_at_the_fermi_level_per_eV_per_atom": 0.45, "mean_states_per_eV_per_atom_in_ranges_from_the_fermi_level": {"−1.5 to 0 eV": 0.49, "−0.3 to 0 eV": 0.42, "0 to 0.3 eV": 0.42, "0 to 1.5 eV": 0.32}, "shares_at_the_fermi_level_percent": {"Rh 4d": 38, "Zn 3d": 2, "the rest": 60}, "states_at_the_fermi_level_per_eV_per_atom_of_its_element": {"Rh 4d": 0.68, "Zn 3d": 0.016}}, "structure": {"cell": {"a": 3.837, "c": 3.898}, "sites": [["Mg", "1a", 0, 0, 0], ["Rh", "1c", 0.5, 0.5, 0], ["Zn", "2e", 0, 0.5, 0.5]], "relaxed_in": "r²SCAN", "starting_structure": "a calculated one from the Alexandria database"}, "ground_state": {"method": "r²SCAN", "program": "our DFT code", "energy_above_hull_meV_per_atom": 55, "magnetic_order": "none"}, "notes_on_the_results": {"notes": ["Within 1.5 eV of the Fermi level the density of states, per eV and atom and averaged over about 0.1 eV, is highest (1.13) at −1.25 eV. It stays above half of that from −1.38 to −1.02 eV. Within 1.5 eV of the Fermi level it is lowest (0.22) at the lower end of that range.", "The rest of the states lies in shells that aren't named, such as most elements' outer s, or in no orbital, as between the atoms. At the Fermi level it is so large that the named shells are a poor description. Most metals' empty p shells aren't projected on, so their neighbours' counts and shares take in part of that weight.", "The remaining notes are on the crystal's structure and ground state.", "Another structure of this formula, one from Alexandria in space group I4/mmm, lies 37 meV per atom below the crystal."]}, "run_times": {"this_property": ["Our DFT code, r²SCAN single point with density of states (4 atoms, 9×9×9 k-mesh, 17×17×17 k-mesh for the density of states): 9 s on 4 vCPUs (AMD EPYC)."]}}